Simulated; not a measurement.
{"material": "amorphous Ta₆₈Y₁₇Hf₁₅ oxide", "family": "amorphous high-κ oxides", "design": {"base": "Ta", "second": "Hf", "second_percent": 15, "third": "Y", "third_percent": 17, "fourth": null, "fourth_percent": 0, "nitrogen": 0}, "nominal_atomic_percent": {"Hf": 4.61, "O": 69.28, "Ta": 20.89, "Y": 5.22}, "method": "One cell of this glass, which learned potentials quenched from the melt and DFT then relaxed. One cell's values scatter about the glass's. Springs kept the hot anions from pairing. So fast a quench leaves more disorder than a real glass has, and the composition may really crystallise or unmix. VASP then calculated the cells in r²SCAN+rVV10 at one k-point, without spin. A cell counts as relaxed if no force is over 0.15 eV/Å. A learned potential proposes how the ions follow a strain or a field, and directions in which it slides are pinned. That can leave one cell's modulus a fifth too high. The moduli are Voigt's averages, an upper bound. Neighbours are counted within 1.32 times the cation's usual distance to its three nearest anions, and their means are over the cations. The mean bond length averages each kind of bond's median. The formation energy is from the elements' crystals and molecules, whose runs had their own cutoff and k-meshes, with no correction. The electrons' responses are plain r²SCAN's. The spectrum is of independent electrons on a finer mesh, with the empty bands raised by HSE06's shift. Tauc's line is fitted where α is 30,000 to 200,000 per cm, and no gap is given where it ends well below the cells' lowest transitions. The index is at 633 nm, from ε∞ in a finite field, with that spectrum's dispersion.", "check_against_measurements": {"summary": "Against measurements on dense films and bulk glasses of oxides and oxynitrides, this method's mean error, and its root-mean-square error in a change, were: density 1% low and 5% (45 cases); Young's modulus 18% low and 21% (29 cases); index 1% high and 3% (34 cases); dielectric constant κ 3% low and 37% (76 cases); Tauc gap 13% low and 23% (31 cases, and 1 with no value). Over amorphous materials of all sorts, they were 1% high and 2% for 50 bond lengths, and 1% high and 13% for 53 coordination numbers. No formation energy or thermal conductivity was compared.", "properties": {"density": {"bar": "met", "least_change_taken_as_resolved": "12%"}, "Young's modulus": {"bar": "missed, with an error in a change of 21% (23% among films), against a bar of 11% and 64% for predicting no change", "least_change_taken_as_resolved": "26%"}, "refractive index": {"bar": "missed, with an error in a change of 4.1% among films, against a bar of 3.5% and 19% for predicting no change", "least_change_taken_as_resolved": "7%"}, "dielectric constant κ": {"bar": "missed, with an error in a change of 37% (45% among films), against a bar of 15% and 90% for predicting no change", "least_change_taken_as_resolved": "57%"}, "Tauc gap": {"bar": "missed, with an error in a change of 23%, against a bar of 9% and 39% for predicting no change", "least_change_taken_as_resolved": "26%"}, "mean bond length": {"bar": "missed, with an error in a change of 2.7% among films, against a bar of 2% and 22% for predicting no change", "least_change_taken_as_resolved": "4%"}, "mean coordination number": {"bar": "missed, with an error in a change of 13% (15% among films), against a bar of 10% and 69% for predicting no change", "least_change_taken_as_resolved": "17%"}}}, "atoms_in_the_cell": {"Hf": 5, "O": 70, "Ta": 21, "Y": 5}, "density_g_per_cm3": 7.582, "youngs_modulus_gpa": 109.887, "mean_coordination": 5.968, "mean_bond_length_angstrom": 2.058, "formation_energy_ev_per_atom": -3.276, "static_dielectric_constant": 18.091, "refractive_index": 2.079, "tauc_gap_ev": 4.843, "bulk_modulus_gpa": 81.237, "shear_modulus_gpa": 43.108, "electronic_dielectric_constant": 4.162, "hse06_gap_between_levels_at_gamma_ev": 4.787, "failures": [], "structure_from_the_learned_potential": {"cubic_cell_side_angstrom": 11.122, "positions_angstrom": {"Hf": [[10.952, 1.605, 8.482], [1.263, 5.232, 1.793], [10.463, 6.82, 7.358], [7.595, 6.159, 9.068], [0.05, 7.87, 10.335]], "O": [[5.511, 6.265, 3.003], [8.041, 7.862, 1.374], [10.104, 2.207, 6.603], [2.352, 2.002, 4.679], [5.573, 6.802, 0.576], [6.895, 7.53, 4.99], [8.348, 6.056, 3.175], [9.626, 9.059, 9.985], [9.519, 0.547, 2.911], [1.436, 7.023, 6.007], [7.774, 2.258, 3.533], [0.844, 6.855, 3.163], [0.78, 7.853, 8.477], [4.492, 2.36, 6.536], [6.46, 0.702, 5.182], [3.986, 2.61, 9.685], [0.467, 6.096, 0.079], [6.679, 1.804, 7.486], [5.705, 6.492, 8.546], [9.032, 10.969, 5.533], [4.697, 7.92, 6.327], [1.344, 3.486, 0.593], [0.603, 0.369, 1.696], [0.21, 10.895, 7.663], [10.283, 4.902, 1.967], [5.517, 8.865, 2.361], [3.315, 0.689, 2.867], [10.696, 0.912, 10.406], [1.371, 9.52, 10.332], [8.483, 0.441, 8.874], [9.883, 6.687, 5.222], [3.476, 7.589, 3.781], [1.428, 2.158, 7.039], [1.971, 9.693, 3.225], [3.611, 5.511, 5.428], [6.654, 0.246, 2.363], [2.402, 4.123, 3.014], [10.467, 2.898, 3.763], [8.16, 9.531, 3.287], [1.573, 2.217, 9.368], [3.936, 8.716, 8.958], [8.402, 6.175, 7.188], [9.741, 6.449, 9.319], [0.457, 5.186, 7.628], [7.247, 4.234, 1.968], [2.968, 6.141, 1.296], [3.577, 0.426, 7.906], [4.047, 2.664, 1.278], [2.64, 0.446, 0.17], [1.767, 9.607, 5.827], [3.041, 4.305, 7.758], [6.502, 9.828, 10.912], [3.212, 8.874, 1.125], [0.148, 8.74, 1.237], [5.169, 2.987, 3.703], [6.869, 2.077, 10.624], [10.924, 8.947, 4.419], [8.651, 10.719, 0.557], [8.456, 4.215, 4.892], [7.979, 5.585, 11.049], [6.018, 10.164, 7.639], [7.283, 4.199, 8.731], [7.343, 8.359, 8.878], [6.19, 5.21, 5.586], [4.039, 10.852, 5.386], [9.55, 2.965, 9.234], [9.307, 2.662, 1.206], [1.06, 4.173, 5.25], [0.512, 0.482, 4.878], [9.868, 8.737, 6.942]], "Ta": [[2.66, 2.257, 11.012], [8.08, 9.977, 9.777], [0.302, 2.385, 5.325], [3.46, 2.631, 3.178], [8.995, 3.867, 3.012], [7.663, 2.39, 9.015], [7.085, 6.15, 1.544], [2.445, 0.01, 4.446], [3.148, 2.398, 7.946], [10.622, 10.102, 6.003], [4.188, 7.419, 1.812], [1.629, 8.059, 4.391], [5.259, 0.463, 6.707], [5.047, 6.621, 4.923], [1.653, 9.998, 1.036], [8.093, 6.128, 5.286], [8.023, 0.261, 3.94], [1.966, 5.181, 6.474], [6.995, 9.614, 1.634], [5.421, 8.276, 8.047], [10.02, 0.882, 1.021]], "Y": [[6.316, 2.29, 1.612], [9.824, 7.84, 2.896], [2.12, 9.661, 8.228], [6.564, 3.03, 5.435], [10.067, 4.542, 10.794]]}}, "structure_relaxed_by_dft": {"cubic_cell_side_angstrom": 11.107, "positions_angstrom": {"Hf": [[10.887, 1.545, 8.477], [1.253, 5.25, 1.813], [10.48, 6.82, 7.338], [7.612, 6.156, 9.051], [0.014, 7.909, 10.323]], "O": [[5.524, 6.286, 2.997], [8.028, 7.832, 1.327], [10.059, 2.213, 6.598], [2.361, 1.995, 4.711], [5.557, 6.739, 0.546], [6.909, 7.548, 4.994], [8.313, 6.033, 3.166], [9.595, 9.12, 9.905], [9.486, 0.517, 2.891], [1.376, 7.01, 6.0], [7.75, 2.226, 3.538], [0.855, 6.869, 3.137], [0.776, 7.873, 8.467], [4.494, 2.31, 6.55], [6.441, 0.654, 5.184], [3.952, 2.622, 9.704], [0.456, 6.16, 0.126], [6.69, 1.788, 7.472], [5.702, 6.484, 8.545], [9.012, 10.941, 5.502], [4.739, 7.978, 6.333], [1.284, 3.522, 0.54], [0.616, 0.427, 1.726], [0.213, 10.847, 7.639], [10.263, 4.91, 1.988], [5.503, 8.864, 2.266], [3.339, 0.697, 2.891], [10.686, 0.899, 10.408], [1.362, 9.535, 10.329], [8.592, 0.513, 8.785], [9.892, 6.656, 5.191], [3.485, 7.599, 3.774], [1.396, 2.124, 7.049], [1.954, 9.688, 3.22], [3.601, 5.584, 5.464], [6.628, 0.23, 2.325], [2.336, 4.087, 3.024], [10.445, 2.877, 3.762], [8.141, 9.498, 3.236], [1.57, 2.097, 9.364], [3.931, 8.689, 8.985], [8.433, 6.13, 7.179], [9.742, 6.489, 9.32], [0.483, 5.185, 7.677], [7.221, 4.205, 1.96], [2.995, 6.07, 1.304], [3.594, 0.404, 7.937], [4.017, 2.674, 1.292], [2.662, 0.441, 0.22], [1.766, 9.578, 5.815], [3.043, 4.263, 7.745], [6.489, 9.786, 10.807], [3.148, 8.813, 1.125], [0.074, 8.799, 1.23], [5.173, 3.002, 3.718], [6.887, 2.059, 10.589], [10.908, 8.928, 4.405], [8.597, 10.736, 0.487], [8.443, 4.199, 4.881], [7.998, 5.54, 11.018], [6.087, 10.204, 7.797], [7.274, 4.2, 8.656], [7.378, 8.304, 8.835], [6.184, 5.221, 5.543], [4.038, 10.812, 5.431], [9.566, 2.989, 9.232], [9.291, 2.667, 1.216], [1.049, 4.173, 5.262], [0.517, 0.468, 4.886], [9.813, 8.711, 6.925]], "Ta": [[2.623, 2.262, 11.017], [8.046, 10.015, 9.652], [0.293, 2.375, 5.327], [3.458, 2.634, 3.199], [8.97, 3.854, 3.006], [7.687, 2.41, 8.986], [7.077, 6.122, 1.515], [2.452, 0.011, 4.466], [3.113, 2.371, 7.961], [10.596, 10.068, 5.981], [4.185, 7.391, 1.798], [1.641, 8.058, 4.395], [5.267, 0.455, 6.747], [5.068, 6.668, 4.916], [1.64, 10.013, 1.057], [8.099, 6.117, 5.281], [7.965, 0.226, 3.917], [1.967, 5.179, 6.482], [7.003, 9.596, 1.547], [5.435, 8.278, 8.08], [9.995, 0.883, 1.04]], "Y": [[6.286, 2.27, 1.587], [9.812, 7.815, 2.876], [2.128, 9.65, 8.248], [6.56, 3.018, 5.444], [10.116, 4.542, 10.779]]}}, "run_times": ["melt and quench on the learned potential PET-MAD-S 1.6 (with VASP's single points, to correct its pressure), 5 runs (97 to 101 atoms): 7,321 to 9,645 s each on 4 vCPUs (AMD EPYC).", "r²SCAN+rVV10 relaxation in VASP, 6 runs (97 to 101 atoms): 320 to 2,287 s each on 16 vCPUs (AMD EPYC, Intel Xeon).", "r²SCAN response to a field in VASP, 4 runs (97 to 101 atoms): 1,251 to 3,174 s each on 16 vCPUs (AMD EPYC, Intel Xeon).", "r²SCAN+rVV10 force constants in VASP, 4 runs (97 to 101 atoms): 502 to 925 s each on 16 vCPUs (AMD EPYC, Intel Xeon).", "r²SCAN+rVV10 elastic constants in VASP, 5 runs (98 to 101 atoms): 857 to 1,322 s each on 16 vCPUs (AMD EPYC, Intel Xeon).", "HSE06 levels in VASP, 4 runs (97 to 101 atoms): 207 to 482 s each on 16 vCPUs (AMD EPYC).", "r²SCAN optical spectrum in VASP, 4 runs (97 to 101 atoms): 630 to 1,176 s each on 16 vCPUs (AMD EPYC, Intel Xeon).", "r²SCAN+rVV10 elastic constants in VASP, with no result: 1,196 s on 16 vCPUs (AMD EPYC).", "melt and quench on the learned potential PET-MAD-S 1.6 (101 atoms): 5,703 s on 4 vCPUs (Intel Xeon)."]}